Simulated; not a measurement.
{"what": "The passage of one Al atom through monolayer h-BN with a 21.8° tilt boundary of pentagons and heptagons, with B–B bonds.", "series": ["Metals through monolayer h-BN with a 21.8° tilt boundary of pentagons and heptagons, with B–B bonds (the metal changes)", "Al through openings in monolayer h-BN (the opening changes)"], "method": "Plane-wave PAW DFT in our DFT code, with a smooth cutoff about 510 eV, Gaussian smearing of 0.01 eV, a dipole correction and a search for lower electronic states at each minimum and top. Structures, and every value that names no other method, are from r²SCAN+rVV10 on Γ alone, at its own lattice constant. The values of HSE06+rVV10, rev-vdW-DF2, RPBE are single points at those structures, and not their own minima or saddles. HSE06's rVV10 has our DFT code's own fitted damping. RPBE has no dispersion. The periodic cell is neutral, with one guest, and the sheet free-standing, with no substrate, metal film or field. Energies are static, with no zero-point or thermal terms, and with collinear spin and no spin–orbit coupling.", "search": "The learned potential PET-MAD-S 1.6 proposed the structures: it dropped the atom on up to ten spots of each face (or of one, where they're alike) and put it at 16 random places in the sheet, all within 2.3 Å of the defect's middle, and relaxed 11 ways through, of which 1 had its minima relaxed in DFT. The minima and tops given here were then relaxed in r²SCAN+rVV10, with every atom free and the cell fixed, the tops by a climbing elastic band. The atom was also dropped into the widest channel in r²SCAN+rVV10 itself. The path is the lowest over all those hops, which may be joined through copies by symmetry. Hops that looked far lower than the highest weren't climbed. No path was tried on which the atom stays behind in place of one of the sheet's, so a lower route may exist.", "lab_check": "The barriers are unchecked, as we found no measured one for a metal's passage through a known opening. Against related measurements, mostly on supported sheets or bulk crystals, r²SCAN+rVV10 missed two of our marks. Taking a top under the free atom's energy plus 0.3 eV as passable, it gave 4 of 5 reported outcomes (3 of them inferred with DFT's help), but not the only one that was blocked, Au at bilayer silica. For K on graphene it gave a binding 46% (0.46 eV) stronger, and a height just over 7% lower, than those on graphite, against marks of 25% and 7%. It met our marks on 6 bond lengths in graphene's holes (1.2% off on average; 4 are EXAFS fits of N-doped carbon powders) and on adatoms' sites and magnetism (5 of 6 right, but not Co's site).", "known_errors": "The search can miss a lower path or minimum. A second one, with other random starts and twice the effort, moved 5 of 58 random cases' barriers by over 0.1 eV: one down by 0.4 eV (53%), and four up by 8 to 14%. Another learned potential led DFT to a barrier over 0.1 eV lower in 2 of 27 (by 4 to 5%), and to such a deeper minimum in 1 of 28 (by 7% of its binding). Cells about twice as large moved 10 barriers by 0.05 eV on average (1.5% of their mean, but 45% of the smallest), and their binding energies by up to 7%, though the cases that depend most on the k-mesh weren't among them. In 4 cases VASP, on the same structures, differed by up to 0.02 eV in the barrier (at most 8%) and up to 0.13 eV in the binding energy (29% of that one).", "definitions": "A minimum counts if the guest has pulled none of the sheet's atoms from its place and lies within 3.1 Å of the defect's axis, or else only where no other was found. A landing is the lowest such one that an atom dropped from that side relaxed into, which can lie within the sheet, or at which the proposed paths stopped at over 0.5 Å from the middle on that side, if the way from there has the same top. A barrier is the path's top over that landing, so it leaves out the energy to get away again afterwards. The binding energy is the free atom's and the empty sheet's, less that of the deepest minimum that counts, which needn't lie on the path. A height is over the sheet's middle plane, as that lies about the atom. The solid metal is fcc Al.", "empty_sheet": {"cell": "B48N48", "unstrained_lattice_constant_A": 2.499, "faces_are_alike": false, "widest_straight_channel_radius_to_the_nuclei_A": 1.59, "buckling_A": 2.13, "cell_moment_muB": {"r²SCAN+rVV10": 0.0, "HSE06+rVV10": 0.0, "rev-vdW-DF2": 0.0, "RPBE": 0.0}, "highest_filled_and_lowest_empty_level_from_the_upper_vacuum_eV": {"r²SCAN+rVV10": [-5.38, -2.05], "HSE06+rVV10": [-5.95, -1.81]}, "about": "The cell holds two opposed boundaries, 9.7 Å apart, and its sides were relaxed before the guest came. The second has the other element's like bonds, and the levels can be its."}, "free_atom_moment_muB": {"r²SCAN+rVV10": 1.0, "HSE06+rVV10": 1.0, "rev-vdW-DF2": 1.0, "RPBE": 1.0}, "energies": {"barrier_from_above_eV": {"r²SCAN+rVV10": 3.09, "HSE06+rVV10": 3.27, "rev-vdW-DF2": 3.25, "RPBE": 3.04}, "barrier_from_below_eV": {"r²SCAN+rVV10": 2.84, "HSE06+rVV10": 3.05, "rev-vdW-DF2": 3.0, "RPBE": 2.65}, "binding_energy_eV": {"r²SCAN+rVV10": 1.21, "HSE06+rVV10": 1.21, "rev-vdW-DF2": 1.17, "RPBE": 0.81}, "top_over_the_free_atom_eV": {"r²SCAN+rVV10": 1.88, "HSE06+rVV10": 2.06, "rev-vdW-DF2": 2.08, "RPBE": 2.23}, "deepest_minimum_over_the_solid_metal_eV": {"r²SCAN+rVV10": 2.52}, "top_over_the_solid_metal_eV": {"r²SCAN+rVV10": 5.61}, "deepest_minimum_over_an_adatom_on_the_perfect_sheet_eV": {"r²SCAN+rVV10": -0.91, "HSE06+rVV10": -0.89, "rev-vdW-DF2": -0.85, "RPBE": -0.86}, "top_over_an_adatom_on_the_perfect_sheet_eV": {"r²SCAN+rVV10": 2.17, "HSE06+rVV10": 2.38, "rev-vdW-DF2": 2.4, "RPBE": 2.19}}, "agreement": {"barrier_from_above": "The 4 functionals span 0.23 eV (7% of r²SCAN+rVV10's value), and agree on the sign.", "binding_energy": "The 4 functionals span 0.40 eV (33% of r²SCAN+rVV10's value), and agree on the sign.", "top_over_the_free_atom": "The 4 functionals span 0.35 eV (19% of r²SCAN+rVV10's value), and agree on the sign."}, "rates": {"about": "log₁₀ of the passages a second of an atom at the upper landing, by Arrhenius's law with an assumed, and not calculated, attempt frequency of 10¹³ per second. It leaves out getting away on the far side, and the atom's leaving by easier ways.", "at_100_C": {"r²SCAN+rVV10": -28.7, "HSE06+rVV10": -31.2, "rev-vdW-DF2": -30.9, "RPBE": -28.1, "spread_in_decades": 3.1}, "at_400_C": {"r²SCAN+rVV10": -10.1, "HSE06+rVV10": -11.5, "rev-vdW-DF2": -11.3, "RPBE": -9.8, "spread_in_decades": 1.7}}, "landing_from_above": {"height_A": 2.24, "nearest_neighbours_A": {"N": [2.38, 2.38], "B": [2.43, 2.44, 2.54]}, "guest_hirshfeld_moment_muB": 0.3, "guest_bader_charge_e": 0.69, "largest_move_of_a_sheet_atom_A": 0.07, "cell_moment_muB": {"r²SCAN+rVV10": 1.0, "HSE06+rVV10": 1.0, "rev-vdW-DF2": 1.0, "RPBE": 1.0}, "highest_filled_and_lowest_empty_level_from_the_upper_vacuum_eV": {"r²SCAN+rVV10": [-3.96, -2.87], "HSE06+rVV10": [-4.18, -2.7]}}, "landing_from_below": {"height_A": -1.95, "nearest_neighbours_A": {"N": [2.39, 2.4], "B": [2.4, 2.4, 2.49]}, "guest_hirshfeld_moment_muB": 0.26, "guest_bader_charge_e": 0.73, "largest_move_of_a_sheet_atom_A": 0.23, "cell_moment_muB": {"r²SCAN+rVV10": 1.0, "HSE06+rVV10": 1.0, "rev-vdW-DF2": 1.0, "RPBE": 1.0}, "highest_filled_and_lowest_empty_level_from_the_upper_vacuum_eV": {"r²SCAN+rVV10": [-3.89, -2.84], "HSE06+rVV10": [-4.14, -2.68]}}, "top_of_the_path": {"height_A": 0.21, "nearest_neighbours_A": {"N": [1.75], "B": [1.94, 2.04, 2.18, 2.2]}, "guest_hirshfeld_moment_muB": 0.17, "guest_bader_charge_e": 2.29, "sheet_bonds_opened": ["B–N from 1.52 to 3.19 Å"], "largest_move_of_a_sheet_atom_A": 1.36, "cell_moment_muB": {"r²SCAN+rVV10": 1.0, "HSE06+rVV10": 1.0, "rev-vdW-DF2": 1.0, "RPBE": 1.0}, "highest_filled_and_lowest_empty_level_from_the_upper_vacuum_eV": {"r²SCAN+rVV10": [-3.99, -2.71], "HSE06+rVV10": [-4.3, -2.58]}, "energy_of_bending_the_sheet_alone_eV": 6.53}, "path": {"about": "From above to below, in r²SCAN+rVV10. Energies count from the landing from above, and the images' include the smearing's entropy.", "steps": [{"minimum_eV": 0.0, "height_A": 2.24, "nearest_neighbours_A": {"N": [2.38, 2.38], "B": [2.43, 2.44, 2.54]}}, {"hop": "not climbed, as it looked far lower than the highest"}, {"minimum_eV": 0.3, "height_A": 2.18, "nearest_neighbours_A": {"B": [2.34]}}, {"hop": "climbed", "top_eV": 3.09, "images_height_A": [2.18, 2.18, 2.17, 1.82, 0.21, -1.78, -2.29, -2.3, -2.05], "images_eV": [0.3, 0.31, 0.52, 1.68, 3.09, 1.88, 0.87, 0.83, 0.37], "images_cell_moment_muB": [1.0, 1.0, 1.0, 1.0, 1.0, 1.0, 1.0, 1.0, 1.0]}, {"minimum_eV": 0.37, "height_A": -2.05, "nearest_neighbours_A": {"B": [2.34, 2.54], "N": [2.35]}}, {"hop": "not climbed, as it looked far lower than the highest"}, {"minimum_eV": 0.25, "height_A": -1.95, "nearest_neighbours_A": {"N": [2.39, 2.4], "B": [2.4, 2.4, 2.49]}}], "crosses_this_far_from_the_axis_A": 0.5}, "structures": {"about": "Cartesian positions in Å, from r²SCAN+rVV10, of the guest and of 24 of the sheet's atoms about its way.", "cell": [[13.252, 0.0, 0.0], [0.0, 19.331, 0.0], [0.0, 0.0, 14.0]], "empty": ["N 2.84 1.18 1.08", "B 0.93 -3.14 0.40", "B 1.44 0.83 1.02", "B 1.44 -0.83 1.02", "N 0.45 -1.79 0.70", "B 3.67 0.00 1.03", "N 2.84 -1.18 1.08", "B -0.96 -1.41 0.66", "N -3.78 -1.18 1.08", "B -3.30 -2.42 0.64", "N -1.87 -2.55 0.48", "B -2.95 0.00 1.03", "N -1.51 0.00 0.80", "N -3.78 1.18 1.08", "B -3.30 2.42 0.64", "B -1.41 -3.88 0.17", "N -1.87 2.55 0.48", "B -1.41 3.88 0.17", "N 0.45 1.79 0.70", "B -0.96 1.41 0.66", "B 0.93 3.14 0.40", "N 0.00 4.20 0.11", "N 2.35 3.44 0.35", "B 3.33 2.42 0.64"], "landing_from_above": ["Al 2.31 0.03 3.11", "N 2.85 1.17 1.09", "B 0.92 -3.14 0.44", "B 1.42 0.81 0.99", "B 1.42 -0.80 1.01", "N 0.43 -1.80 0.71", "B 3.71 0.00 1.00", "N 2.86 -1.16 1.12", "B -0.97 -1.41 0.66", "N -3.78 -1.17 1.09", "B -3.30 -2.42 0.66", "N -1.88 -2.55 0.48", "B -2.95 0.00 1.01", "N -1.51 0.00 0.78", "N -3.78 1.18 1.05", "B -3.30 2.42 0.60", "B -1.41 -3.89 0.19", "N -1.88 2.55 0.43", "B -1.41 3.88 0.13", "N 0.43 1.80 0.67", "B -0.97 1.41 0.63", "B 0.92 3.14 0.38", "N 0.00 4.19 0.08", "N 2.35 3.44 0.36", "B 3.33 2.43 0.65"], "landing_from_below": ["Al 2.33 0.00 -1.18", "N 2.85 1.15 0.85", "B 0.92 -3.16 0.44", "B 1.41 0.81 0.89", "B 1.41 -0.81 0.89", "N 0.42 -1.83 0.73", "B 3.71 0.00 0.89", "N 2.85 -1.15 0.85", "B -0.97 -1.42 0.70", "N -3.78 -1.18 1.09", "B -3.30 -2.43 0.67", "N -1.88 -2.57 0.52", "B -2.95 0.00 1.03", "N -1.51 0.00 0.82", "N -3.78 1.18 1.09", "B -3.30 2.43 0.67", "B -1.41 -3.91 0.22", "N -1.88 2.57 0.51", "B -1.41 3.90 0.22", "N 0.42 1.83 0.73", "B -0.97 1.43 0.70", "B 0.92 3.16 0.44", "N -0.01 4.22 0.16", "N 2.35 3.46 0.38", "B 3.34 2.44 0.58"], "top_of_the_path": ["Al -0.42 0.19 0.80", "N 2.87 1.05 -0.09", "B 0.87 -3.17 1.01", "B 1.47 0.77 -0.12", "B 1.39 -0.74 0.86", "N 0.34 -1.81 1.24", "B 3.67 0.02 0.48", "N 2.81 -1.02 0.99", "B -1.11 -1.69 1.70", "N -3.89 -1.18 1.51", "B -3.40 -2.52 1.45", "N -1.98 -2.81 1.56", "B -2.97 -0.06 1.46", "N -1.64 -0.37 1.93", "N -3.63 1.15 0.83", "B -3.20 2.34 0.11", "B -1.47 -4.07 1.09", "N -1.85 2.58 -0.44", "B -1.38 3.92 -0.68", "N 0.55 1.81 -0.66", "B -0.87 1.57 -0.48", "B 1.04 3.15 -0.75", "N 0.04 4.20 -0.83", "N 2.45 3.41 -0.64", "B 3.39 2.34 -0.33"]}, "run_times": ["relaxation with r²SCAN+rVV10 in our DFT code (2 atoms): 4 s on 8 vCPUs (AMD EPYC).", "starting structures, relaxed by the learned potential PET-MAD-S 1.6 (96 atoms): 117 s on 4 vCPUs (AMD EPYC).", "relaxation with r²SCAN+rVV10 in our DFT code (96 atoms): 33 s on 16 vCPUs (AMD EPYC).", "r²SCAN+rVV10 relaxations in our DFT code, with searches for lower electronic states, 11 runs (96 to 97 atoms): 25 to 293 s each on 16 vCPUs (AMD EPYC).", "a search for resting places and paths, by the learned potential PET-MAD-S 1.6 (97 atoms): 1,536 s on 8 vCPUs (AMD EPYC).", "r²SCAN+rVV10 climbing elastic band in our DFT code, with a search for lower electronic states at its top (97 atoms): 1,390 s on 16 vCPUs (AMD EPYC).", "single points in our DFT code, with searches for lower electronic states, by r²SCAN+rVV10, rev-vdW-DF2, RPBE, 5 runs (1 to 97 atoms): 63 to 500 s each on 16 vCPUs (AMD EPYC).", "HSE06+rVV10 single point in our DFT code, started from r²SCAN+rVV10's, with searches for lower electronic states, 5 runs (1 to 97 atoms): 18 to 45 s each on one H200.", "single points in our DFT code, with searches for lower electronic states, by r²SCAN+rVV10 (96 atoms): 265 s on 16 vCPUs (AMD EPYC).", "r²SCAN+rVV10 relaxation of the solid metal in our DFT code (1 atoms): 8 s on 8 vCPUs (AMD EPYC)."]}